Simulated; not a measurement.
{"formula": "K2S2", "space_group": "P-62m", "property": "large polarons", "method": {"name": "r²SCAN+rVV10, by Fröhlich's model and Feynman's solution of it, from the band masses, the Born charges and the vibrations at Γ, with the response to a field in r²SCAN", "program": "dft", "known_error": "In our tests on six simple semiconductors and halides, the electrons' coupling lay within 20% of the value that follows from measurements in five (listed by Devreese, arXiv:cond-mat/0004497) and was half of it in CuCl (whose measured phonon we took from memory), and holes, edges of d or f bands and compounds of Pb, Bi or Po weren't tested."}, "notes": ["Masses are in electron masses, at the polar phonons' energy from each band edge, and α is the Fröhlich coupling. The model leaves out short-range forces, which can trap a carrier whatever its α.", "The remaining notes are on the crystal's structure and ground state.", "The gap in r²SCAN+rVV10 is typically 20 to 30% too narrow, by our tests."], "values": {"electron_frohlich_coupling": 2.69, "electron_polaron_binding_meV": 72, "electron_polaron_mass_m_e": 1.1, "hole_frohlich_coupling": 4.67, "hole_polaron_binding_meV": 128, "hole_polaron_mass_m_e": 7.2, "mean_longitudinal_polar_phonon_meV": 25}, "structure": {"cell": {"a": 8.45, "c": 5.779}, "sites": [["K", "3f", 0.3074, 0, 0], ["K", "3g", 0.6422, 0, 0.5], ["S", "2e", 0, 0, 0.3164], ["S", "4h", "1/3", "2/3", 0.185]], "relaxed_in": "r²SCAN+rVV10", "starting_structure": "a calculated one from the Materials Project"}, "ground_state": {"method": "r²SCAN+rVV10", "program": "dft", "energy_above_hull_meV_per_atom": 0, "magnetic_order": "none"}, "notes_on_the_results": {"notes": ["ε∞ is 3.00 and ε₀ is 5.19, and 1/ε∞ − 1/ε₀, as a mean over directions, is 0.140. The longitudinal polar modes that screen most lie between 19 and 28 meV.", "Electrons, at A: the conductivity mass is 0.50, and α uses ⟨√m⟩² = 0.67. Summed over the polar modes, α is 2.69, and with a mean phonon of 26 meV the length √(ħ/2mω) is 14.8 Å. The polaron is bound by 71.9 meV, and its mass is 1.1. With the band's anisotropy, the coupling adds to the polaron's mass, to first order, as α = 3.67 would in a round band. By direction and band, the masses run from about 0.21 to 1.6 or more, so one mass stands for them only roughly.", "Holes, at Γ: the conductivity mass is 1.9, and α uses ⟨√m⟩² = 2.0, over 2 bands. Summed over the polar modes, α is 4.67, and with a mean phonon of 25 meV the length √(ħ/2mω) is 8.6 Å. The polaron is bound by 128 meV, and its mass is 7.2. With the band's anisotropy, the coupling adds to the polaron's mass, to first order, as α = 5.16 would in a round band. The bands' mixing, which is left out, would make the polaron heavier. By direction and band, the masses run from about 1.1 to 3.3 or more, so one mass stands for them only roughly.", "Each band within 0.12 eV of an edge is calculated out to 0.4 Å⁻¹ from it, and interpolated smoothly between the calculated directions. The conductivity mass is from the carriers' mean squared speed in those bands, by Boltzmann's weights. Their kT is set to two fifths of the phonons' energy, so that a parabolic band's current would be carried at that energy.", "For the coupling and the range of masses, a band is taken as a parabola in each direction, which understates α and the polaron's mass where it flattens further out. Where it doesn't reach the phonons' energy, the parabola is fitted where it comes nearest to that, and is rough. In the coupling, a split-off band counts by its Boltzmann factor at 300 K, or is left out if it's over 0.04 eV away and flat in some direction. A polaron's mass is the conductivity mass times the factor that Feynman's whole solution gives for the ellipsoid that best fits its band."]}, "run_times": {"this_property": ["r²SCAN+rVV10 finite-difference Γ-point phonons with their ground state (12 atoms, 80 k-points): 43 s on 16 vCPUs (AMD EPYC).", "r²SCAN DFPT permittivity and Born charges with their ground state (12 atoms, 80 k-points, further k-points of its own for the field's response): 20 s on 16 vCPUs (AMD EPYC).", "r²SCAN+rVV10 single point with band energies, 2 runs (12 atoms, 36 k-points, bands at 42 k-points): 9 to 10 s each on 16 vCPUs (AMD EPYC).", "Together these used 22 vCPU-minutes."]}}